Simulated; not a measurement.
{"formula": "Ta3WSe8", "space_group": "Cm", "property": "electric field gradients and quadrupole couplings", "method": {"name": "r²SCAN+rVV10", "program": "dft", "known_error": "In our tests on 74 crystals, none a known magnet or with a U, 83 quadrupole couplings lay typically 10% from the measured ones, but small ones can be far off, and in four salts with nearly degenerate d orbitals Fe's Mössbauer splittings were mostly 1.6 to 3 times too large."}, "notes": ["The gradients are for atoms at rest. Vzz is the tensor's principal value of largest size. A coupling is the size of eQVzz/h, for the isotope's tabulated quadrupole moment Q (Stone, IAEA, INDC(NDS)-0833, 2021). A site's number counts its element's sites in the structure's order.", "Spin–orbit coupling is left out, which can move the gradients at and beside Ta and W. In our tests it moved some heavy elements' by next to nothing, and Bi's in Bi₂Se₃ by over half.", "We haven't compared a gradient at W with measurement, so the known error doesn't cover it.", "The gradients are those of the magnetic state, whose order, uneven filling of the orbitals or slight distortion can give a site a gradient or an asymmetry that the structure's symmetry forbids. Where it makes a site's atoms differ, the largest is given. An NQR line leaves out the hyperfine field of that order, which would split it."], "caution": "Some of these results are doubtful; see the notes after them.", "structure": {"cell": {"a": 13.106, "b": 3.414, "c": 11.817, "beta": 98.62}, "sites": [["Ta", "2a", 0, 0, 0], ["Ta", "2a", 0.0018, 0, 0.4787], ["Ta", "2a", 0.5015, 0, 0.7346], ["W", "2a", 0.5006, 0, 0.2332], ["Se", "2a", 0.1309, 0, 0.1797], ["Se", "2a", 0.1299, 0, 0.6713], ["Se", "2a", 0.3727, 0, 0.3773], ["Se", "2a", 0.3747, 0, 0.8827], ["Se", "2a", 0.626, 0, 0.9255], ["Se", "2a", 0.6302, 0, 0.419], ["Se", "2a", 0.8694, 0, 0.1368], ["Se", "2a", 0.873, 0, 0.6282]], "relaxed_in": "r²SCAN+rVV10", "starting_structure": "a guess, made by putting other elements into another crystal's structure, and relaxing or resizing it with learned potentials"}, "values": {"sites": {"Ta1": {"Vzz_1e21_V_per_m2": -16.7, "asymmetry": 0.48, "Vzz_axis": "at 47° to its shortest bond (to Se)", "isotope": "181Ta", "quadrupole_coupling_size_MHz": 1277, "highest_NQR_line_MHz": 267}, "Ta2": {"Vzz_1e21_V_per_m2": -17.8, "asymmetry": 0.27, "Vzz_axis": "at 49° to its shortest bond (to Se)", "isotope": "181Ta", "quadrupole_coupling_size_MHz": 1361, "highest_NQR_line_MHz": 289}, "Ta3": {"Vzz_1e21_V_per_m2": -20.4, "asymmetry": 0.29, "Vzz_axis": "at 51° to its shortest bond (to Se)", "isotope": "181Ta", "quadrupole_coupling_size_MHz": 1567, "highest_NQR_line_MHz": 333}, "W": {"Vzz_1e21_V_per_m2": 15.1, "asymmetry": 0.83}, "Se1": {"Vzz_1e21_V_per_m2": -11.2, "asymmetry": 0.38}, "Se2": {"Vzz_1e21_V_per_m2": -5.59, "asymmetry": 0.36}, "Se3": {"Vzz_1e21_V_per_m2": 8.12, "asymmetry": 0.79}, "Se4": {"Vzz_1e21_V_per_m2": -8.23, "asymmetry": 0.14}, "Se5": {"Vzz_1e21_V_per_m2": -8.57, "asymmetry": 0.23}, "Se6": {"Vzz_1e21_V_per_m2": 8.61, "asymmetry": 0.81}, "Se7": {"Vzz_1e21_V_per_m2": -11.0, "asymmetry": 0.39}, "Se8": {"Vzz_1e21_V_per_m2": -5.45, "asymmetry": 0.37}}}, "ground_state": {"method": "r²SCAN+rVV10", "program": "dft", "energy_above_hull_meV_per_atom": 4, "magnetic_order": "ferromagnetic", "kind_of_order_is_decided_in_this_method": false}, "notes_on_the_results": {"notes": ["By Löwdin's projections, Ta1's d orbitals hold 3.93 electrons, and dxy + dx²−y² − (dxz + dyz)/2 − dz² is −0.05, with z along the axis of Vzz; Ta2's d orbitals hold 3.91 electrons, and dxy + dx²−y² − (dxz + dyz)/2 − dz² is −0.01, with z along the axis of Vzz; Ta3's d orbitals hold 3.83 electrons, and dxy + dx²−y² − (dxz + dyz)/2 − dz² is −0.04, with z along the axis of Vzz. These counts move charge from anions to cations, so they compare only between sites with like neighbours, and to about 0.03 electron. A positive imbalance makes Vzz more positive, but uneven p orbitals, which aren't counted, often outweigh it.", "At W, Se1, Se2, Se3, Se4, Se5, Se6, Se7 and Se8, a coarser mesh of k-points may change the gradient by up to a quarter, or by 0.04 × 10²¹ V/m² where it is small.", "Where the asymmetry is near 1, Vzz's sign and axis say little.", "The remaining notes are on the crystal's structure and ground state.", "The magnetic order is undecided, since the lowest states are too close to rank with confidence. DFT often gives a metal weak moments that the real one lacks, so this one's may not be real."]}, "run_times": {"this_property": ["r²SCAN+rVV10 single point with electric field gradients, 2 runs (12 atoms, spin-polarised): 2.6 min (405 k-points) and 4.1 min (768 k-points) on 16 vCPUs (AMD EPYC).", "r²SCAN+rVV10 single point (12 atoms, 400 k-points, spin-polarised): 2.6 min on 16 vCPUs (AMD EPYC).", "Together these used 2.5 vCPU-hours."]}}